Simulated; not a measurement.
{"formula": "NaSrFe2Cl8", "space_group": "C2/m", "property": "band gap", "method": {"name": "HSE06, without phonons or spin–orbit coupling", "program": "The DFT code, with its own PAW data", "known_error": "In our tests on 44 magnetic insulators of 3d metals, HSE06 missed the measured gap, mostly an edge of absorption, by 0.7 eV on average, and was usually too wide."}, "notes": ["HSE06 can hold up moments and open a false gap in a compound that is really a metal, as many with one d electron or a mixed valence are.", "The remaining notes are on the crystal's structure and ground state.", "r²SCAN+U+rVV10 can choose the wrong magnetic order, or give one to a crystal that really has none.", "With a U, an order of the d orbitals can distort a crystal far more than it really does."], "caution": "The crystal's structure or ground state is in some doubt; see the notes after the results.", "structure": {"cell": {"a": 10.115, "b": 7.438, "c": 8.718, "beta": 91.15}, "sites": [["Na", "2a", 0, 0, 0], ["Sr", "2c", 0, 0, 0.5], ["Fe", "4i", 0.378, 0, 0.2365], ["Cl", "4i", 0.2689, 0, 0.0151], ["Cl", "4i", 0.2848, 0, 0.4713], ["Cl", "8j", 0.0078, 0.2467, 0.2418]], "relaxed_in": "r²SCAN+U+rVV10 (U = 2.5 eV on Fe)", "starting_structure": "a calculated one from the Alexandria database"}, "values": {"band_gap_eV": 0.37, "gap_type": null, "least_direct_gap_eV": null, "sizes_of_the_largest_moments_within_atomic_spheres_μB": {"Fe": 4.07, "Cl": 0.21}}, "ground_state": {"method": "r²SCAN+U+rVV10", "program": "dft", "energy_above_hull_meV_per_atom": 95, "band_gap_eV": 0.0, "magnetic_order": "ferromagnetic", "kind_of_order_is_decided_in_this_method": false}, "notes_on_the_results": {"notes": ["By itself the majority spin has a gap of 5.27 eV, and the minority spin one of 0.37.", "The band edges were sought over the whole zone, but the least direct gap wasn't.", "HSE06's state is the lowest that the DFT code found in a search among other orbitals, spin states and valences, in the ground state's cell and magnetic order.", "It lies 3.6 meV per atom below the state that HSE06 reaches without a search, which has no gap.", "Atoms of Fe whose moments are alike in size in r²SCAN+U+rVV10, at about 3.72 μB, have from 3.53 to 4.07 μB in it.", "Its electrons have less symmetry than the structure, which wasn't relaxed in that state.", "A distortion would probably widen the gap.", "The search can miss a lower state, and doesn't try orders of the charges or orbitals that need a larger cell.", "The gap is from a k-mesh of 60 points, and changes by under 1% on one of 168.", "The remaining notes are on the crystal's structure and ground state.", "The crystal's relaxation moved far from the starting structure.", "The crystal's relaxation began in space group P-3m1 with 12 atoms in the primitive cell, and didn't keep that symmetry.", "The magnetic order is undecided, since the lowest states are too close to rank with confidence.", "The ground state's Fermi level lies less than 0.1 eV above a gap of about 1.2 eV, with 1 electron between them for every 12 atoms, and less than 0.1 eV below a gap of about 1.6 eV, with 1 hole between them for every 12 atoms.", "The crystal comes out as a metal with its U, which suits insulators: a U favours moments, and an order of charges or orbitals that would open a gap can be missed."]}, "run_times": {"this_property": ["HSE06 single point (12 atoms, 60 k-points, spin-polarised): 64 s on 16 vCPUs (Intel Xeon).", "HSE06 search for a lower state of the electrons (12 atoms, 60 k-points, spin-polarised): 8.8 min on 16 vCPUs (Intel Xeon).", "HSE06 single point with a search for the band edges (12 atoms, 60 k-points, spin-polarised): 50 s on 16 vCPUs (Intel Xeon).", "HSE06 single point with a search for the band edges, on a denser k-mesh (12 atoms, 168 k-points, spin-polarised): 2.4 min on 16 vCPUs (Intel Xeon).", "Together these used 3.5 vCPU-hours."]}}